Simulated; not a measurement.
{"formula": "C6H8MnO4", "space_group": "C2/c", "property": "orbital make-up of the electronic states", "method": {"name": "r²SCAN+rVV10, with Löwdin's projections of the states", "program": "our DFT code", "known_error": "In our tests on 61 crystals, our DFT code and VASP agreed within 0.05 eV on a centre and 1 point on a share nine times in ten, but another choice of orbitals often changes a share by 10 to 60% of itself, and typically moves a centre by 0.1 eV, or by 0.3 for an early metal's d and 0.7 for a metal's p."}, "notes": ["Our DFT code projects the states on free atoms' orbitals, made orthogonal by Löwdin's method, and our own script averages over energy, so counts and shares are approximate.", "A shell's centre is the mean energy of the middle 80% of its filled states, over all its element's atoms, and its marks are the means around their 10% and 90% points. Its count includes its share of the bonds, so a formally empty shell has one too.", "What a shell has below the lowest energy that is counted, as in the 2s bands of N, O and F, is left out, so its count can be short.", "Energies are from the valence-band top, and states are counted down to −12 eV. A shell may have gaps between its marks, so its centre is a mean and needn't be a level. Weight in a distant band can pull a mark far out, and the centre too.", "The shares of the highest filled and the lowest empty state are means over any states that are degenerate with them. Those within 0.3 eV can differ, since a flatter band nearby can outweigh that state.", "The rest of the states lies in shells that aren't named, such as most elements' outer s, or in no orbital, as between the atoms. Most metals' empty p shells aren't projected on, so their neighbours' counts and shares take in part of that weight.", "The remaining notes are on the crystal's structure and ground state.", "Without a U, the gap in r²SCAN+rVV10 of a compound with moments on an open d shell can be several times too narrow.", "r²SCAN+rVV10 can choose the wrong magnetic order, or give one to a crystal that really has none."], "values": {"filled_shells": {"Mn 3d": {"electrons_per_atom": 5.2, "centre_eV": -1.72, "lower_mark_eV": -4.7, "upper_mark_eV": -0.1}, "H 1s": {"electrons_per_atom": 0.7, "centre_eV": -5.27, "lower_mark_eV": -9.5, "upper_mark_eV": -3.4}, "C 2p": {"electrons_per_atom": 2.6, "centre_eV": -5.64, "lower_mark_eV": -8.9, "upper_mark_eV": -3.2}, "O 2p": {"electrons_per_atom": 4.8, "centre_eV": -4.82, "lower_mark_eV": -8.7, "upper_mark_eV": -2.0}}, "shares_within_0.3_eV_of_the_valence_band_top_percent": {"Mn 3d": 62, "O 2p": 28, "C 2p": 5, "H 1s": 1, "the rest": 5}, "shares_within_0.3_eV_of_the_conduction_band_bottom_percent": {"Mn 3d": 46, "C 2p": 32, "O 2p": 16, "H 1s": 1, "the rest": 6}, "shares_of_the_highest_filled_state_percent": {"Mn 3d": 59, "O 2p": 29, "C 2p": 7, "H 1s": 1, "the rest": 5}, "shares_of_the_lowest_empty_state_percent": {"Mn 3d": 44, "C 2p": 35, "O 2p": 15, "H 1s": 1, "the rest": 5}}, "structure": {"cell": {"a": 13.629, "b": 11.492, "c": 4.813, "beta": 108.81}, "sites": [["Mn", "4e", 0, 0.0762, 0.25], ["H", "8f", 0.0836, 0.3465, 0.1452], ["H", "8f", 0.1204, 0.3968, 0.8443], ["H", "8f", 0.2029, 0.4196, 0.2097], ["H", "8f", 0.2296, 0.2041, 0.2738], ["C", "8f", 0.1271, 0.1589, 0.8539], ["C", "8f", 0.149, 0.3585, 0.0635], ["C", "8f", 0.2032, 0.2425, 0.0546], ["O", "8f", 0.0987, 0.0708, 0.9711], ["O", "8f", 0.0957, 0.1801, 0.5837]], "relaxed_in": "r²SCAN+rVV10", "starting_structure": "a measured one from the Crystallography Open Database"}, "ground_state": {"method": "r²SCAN+rVV10", "program": "our DFT code", "energy_above_hull_meV_per_atom": 103, "magnetic_order": "antiferromagnetic"}, "run_times": {"this_property": ["Our DFT code, r²SCAN+rVV10 single point with density of states (38 atoms, 54 k-points, 588-point k-mesh for the density of states, spin-polarised): 3.0 min on 16 vCPUs (AMD EPYC)."]}}